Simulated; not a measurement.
{"formula": "GdAg2FeO4", "space_group": "P-3m1", "property": "orbital make-up of the electronic states", "method": {"name": "r²SCAN+U (U = 2.5 eV on Fe), with Löwdin's projections of the states", "program": "our DFT code", "known_error": "In our tests on eleven compounds of Cr to Ni, VASP's U, which acts on other orbitals than our DFT code's, gave the d states 1 to 9 points more of the valence edge, in one made the lowest empty state another band's, and moved the d states' centre up by up to 0.4 eV and the anion's p down by up to 0.6 in the five where those were compared, while another choice of orbitals often changes a share by 10 to 60% of itself."}, "notes": ["Our DFT code projects the states on free atoms' orbitals, made orthogonal by Löwdin's method, and our own script averages over energy, so counts and shares are approximate.", "A shell's centre is the mean energy of the middle 80% of its filled states, over all its element's atoms, and its marks are the means around their 10% and 90% points. Its count includes its share of the bonds, so a formally empty shell has one too.", "What a shell has below the lowest energy that is counted, as in the 2s bands of N, O and F, is left out, so its count can be short.", "r²SCAN puts Gd's filled 4f states about 3 eV too high, and its empty ones too low.", "Energies are from the valence-band top, and states are counted down to −12 eV. A shell may have gaps between its marks, so its centre is a mean and needn't be a level. Weight in a distant band can pull a mark far out, and the centre too.", "The U lowers the filled states of the shell that it acts on and raises the empty ones, so these figures depend on its size.", "The shares of the highest filled and the lowest empty state are means over any states that are degenerate with them. Those within 0.3 eV can differ, since a flatter band nearby can outweigh that state.", "The rest of the states lies in shells that aren't named, such as most elements' outer s, or in no orbital, as between the atoms. Most metals' empty p shells aren't projected on, so their neighbours' counts and shares take in part of that weight.", "The d shell of Gd is wide enough to take in part of the neighbours' states, so its weight in the filled states can be too high.", "These states are calculated without spin–orbit coupling, which would split Gd 4f.", "The remaining notes are on the crystal's structure and ground state.", "In our tests on oxides, the gap in r²SCAN with a U missed measured ones by 0.5 eV on average, and was about as often too wide as too narrow.", "r²SCAN+U can choose the wrong magnetic order, or give one to a crystal that really has none."], "caution": "The crystal's structure or ground state is in some doubt; see the notes after the results.", "structure": {"cell": {"a": 3.327, "c": 12.442}, "sites": [["Ag", "2d", "1/3", "2/3", 0.2611], ["Gd", "1a", 0, 0, 0], ["Fe", "1b", 0, 0, 0.5], ["O", "2d", "1/3", "2/3", 0.095], ["O", "2d", "1/3", "2/3", 0.4274]], "relaxed_in": "r²SCAN+U (U = 2.5 eV on Fe)", "starting_structure": "a calculated one from the Open Quantum Materials Database"}, "values": {"filled_shells": {"Ag 4d": {"electrons_per_atom": 9.7, "centre_eV": -2.87, "lower_mark_eV": -4.4, "upper_mark_eV": -1.2}, "Gd 5d": {"electrons_per_atom": 1.3, "centre_eV": -3.25, "lower_mark_eV": -4.9, "upper_mark_eV": -1.4}, "Gd 4f": {"electrons_per_atom": 7.1, "centre_eV": -2.42, "lower_mark_eV": -3.1, "upper_mark_eV": -1.6}, "Fe 3d": {"electrons_per_atom": 5.6, "centre_eV": -6.52, "lower_mark_eV": -7.4, "upper_mark_eV": -2.6}, "O 2p": {"electrons_per_atom": 5.0, "centre_eV": -2.99, "lower_mark_eV": -5.2, "upper_mark_eV": -0.9}}, "shares_within_0.3_eV_of_the_valence_band_top_percent": {"Ag 4d": 43, "O 2p": 39, "Fe 3d": 3, "Gd 5d": 1, "Gd 4f": 1, "the rest": 13}, "shares_within_0.3_eV_of_the_conduction_band_bottom_percent": {"Fe 3d": 90, "O 2p": 6, "Ag 4d": 1, "the rest": 4}, "shares_of_the_highest_filled_state_percent": {"O 2p": 42, "Ag 4d": 42, "Fe 3d": 2, "Gd 4f": 1, "Gd 5d": 1, "the rest": 12}, "shares_of_the_lowest_empty_state_percent": {"Fe 3d": 94, "O 2p": 2, "Ag 4d": 1, "the rest": 3}}, "ground_state": {"method": "r²SCAN+U", "program": "our DFT code", "energy_above_hull_meV_per_atom": 146, "magnetic_order": "antiferromagnetic"}, "notes_on_the_results": {"notes": ["The remaining notes are on the crystal's structure and ground state.", "A non-collinear magnetic order, of which none was calculated, is likely to be lower.", "In its magnetic order, a distortion shifts atoms by up to 0.02 Å, which is averaged out in the structure that is given."]}, "run_times": {"this_property": ["Our DFT code, r²SCAN+U single point with density of states (32 atoms, 60 k-points, 450-point k-mesh for the density of states, spin-polarised): 4.5 min on 16 vCPUs (Intel Xeon)."]}}